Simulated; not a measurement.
{"formula": "KAlAs2O7", "space_group": "P-1", "property": "spin–orbit splittings at the band edges", "method": {"name": "r²SCAN with spin–orbit coupling", "program": "dft", "known_error": "In our tests on 11 semiconductors with no atom heavier than tellurium, r²SCAN's split-off energies were typically 5% under the measured ones (in Carrier and Wei, arXiv:cond-mat/0403409), while its gaps are usually too narrow, and its spin splittings have had only one test against measurement (Sakano et al., arXiv:1205.3005)."}, "notes": ["The bands, and so the gap, were made self-consistent with spin–orbit coupling, with no atom moved.", "The crystal has an inversion, which with time reversal keeps every level twofold, so no band's spins are split.", "Coordinates of k are in the reciprocal axes of the conventional cell.", "The remaining notes are on the crystal's structure and ground state.", "The gap in r²SCAN is typically 20 to 30% too narrow, by our tests."], "structure": {"cell": {"a": 6.21, "b": 6.3, "c": 8.142, "alpha": 96.43, "beta": 104.74, "gamma": 102.87}, "sites": [["K", "1a", 0, 0, 0], ["K", "1b", 0, 0, 0.5], ["Al", "2i", 0.3763, 0.692, 0.2259], ["As", "2i", 0.173, 0.4678, 0.8109], ["As", "2i", 0.4872, 0.2459, 0.3357], ["O", "2i", 0.0955, 0.6909, 0.2775], ["O", "2i", 0.2153, 0.6503, 0.9865], ["O", "2i", 0.2235, 0.6282, 0.6512], ["O", "2i", 0.3191, 0.3825, 0.2198], ["O", "2i", 0.3371, 0.2898, 0.8212], ["O", "2i", 0.4216, 0.9947, 0.2203], ["O", "2i", 0.4564, 0.2468, 0.5328]], "relaxed_in": "r²SCAN", "starting_structure": "a measured one from the Crystallography Open Database"}, "values": {"r²SCAN_gap_without_the_coupling_eV": 4.21, "r²SCAN_gap_with_the_coupling_eV": 4.21, "valence_top_at": "zone-boundary point k = (0, 0, 0.5)", "conduction_bottom_at": "Γ", "valence_spin_splitting_meV": 0, "valence_spin_splitting_coefficient_α_eV_Å": 0, "conduction_spin_splitting_meV": 0, "conduction_spin_splitting_coefficient_α_eV_Å": 0}, "ground_state": {"method": "r²SCAN", "program": "dft", "energy_above_hull_meV_per_atom": 0, "magnetic_order": "none"}, "notes_on_the_results": {"notes": ["Without the coupling, neither edge is a threefold level that lies clear of the other bands, so no split-off energy is given."]}, "run_times": {"this_property": ["r²SCAN+SOC single point with band energies (22 atoms, 40 k-points, with a search for the band edges over many further k-points): 18 s on 16 vCPUs (AMD EPYC)."]}}